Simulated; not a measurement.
{"formula": "FeCo3B4", "space_group": "Pm", "property": "magnetic ground state among collinear orders", "method": {"name": "r²SCAN", "program": "dft", "known_error": "On metals of V to Ni other than oxides and halides in our tests, it told rightly whether a magnet has a net moment or is an antiferromagnet in 82 of 96, made strong magnets' net moments 14% too large on average, and gave moments to 13 of 22 that have no magnetic order. Its competing phases and elements may have used one too. Put on one zero, their energies agreed within 0.13 meV per atom in nine of ten, but about one magnetic run in fifty ended in another state."}, "notes": ["The moments are spins alone, and a site's is that within a sphere whose radius is about 0.4 of its atom's shortest bond.", "A label such as Co1 counts that element's sites, in the structure's order.", "Moments that are too large can reverse the polarisation's sign, as they do in iron.", "r²SCAN puts the magnetic metals Cr, Fe and Co too low in energy beside many of their compounds, so one that has been made can seem unstable, most of all where that element is among its competing phases.", "In our tests r²SCAN made most magnetic metals' net moments too large, a few by over half. A weak moment can be several times too large, and even a large one may not be real."], "caution": "Some of these results are doubtful; see the notes after them.", "structure": {"cell": {"a": 3.922, "b": 3.012, "c": 5.2, "beta": 90.88}, "sites": [["Fe", "1a", 0, 0, 0], ["Co", "1a", 0.2437, 0, 0.4973], ["Co", "1b", 0.4954, 0.5, 0.1452], ["Co", "1b", 0.7457, 0.5, 0.643], ["B", "1a", 0.4973, 0, 0.8539], ["B", "1a", 0.7426, 0, 0.3585], ["B", "1b", 0.2551, 0.5, 0.7826], ["B", "1b", 0.9916, 0.5, 0.292]], "relaxed_in": "r²SCAN", "starting_structure": "a calculated one from the Open Quantum Materials Database"}, "values": {"magnetic_order": "ferrimagnetic", "kind_of_order_is_decided_in_this_method": false, "net_moment_μB_per_formula_unit": 1.03, "magnetisation_T": 0.2, "site_moments_μB": {"Fe": 1.67, "Co1": -0.17, "Co3": -0.36, "B1": -0.03}, "spin_polarisation_at_fermi_level_percent": -52, "list_of_orders": [{"order": "parallel spins on Fe with Co3 opposed", "energy_meV_per_magnetic_atom": 0}, {"order": "spins opposed in none of the Fe–Fe pairs at 3.01 Å, all at 3.92 Å and none at 5.20 Å", "energy_meV_per_magnetic_atom": 2.6}, {"order": "spins opposed in none of the Fe–Fe pairs at 3.01 Å, half at 3.92 Å and half at 5.20 Å", "energy_meV_per_magnetic_atom": 11.4}, {"order": "spins opposed in none of the Fe–Fe pairs at 3.01 Å, all at 3.92 Å and all at 5.20 Å", "energy_meV_per_magnetic_atom": 14.0}, {"order": "spins opposed in all of the Fe–Fe pairs at 3.01 Å, none at 3.92 Å and none at 5.20 Å", "energy_meV_per_magnetic_atom": 134}]}, "ground_state": {"method": "r²SCAN", "program": "dft", "energy_above_hull_meV_per_atom": 26}, "notes_on_the_results": {"notes": ["By their coarse meshes of k-points, the list's energies can be several meV off.", "The polarisation is averaged over about 0.1 eV, and is negative since it favours the minority spin.", "The magnetic order is undecided, since the lowest states are too close to rank with confidence. One of them has opposed spins and no net moment, and the values are for another.", "This is the lowest state found from 19 collinear starts. The list's distances and energies, per Fe, are from rougher runs with fewer k-points, on the structure relaxed from parallel spins. With the two compared states relaxed and with the full k-points, the best other state whose large spins aren't parallel lies 0.8 meV per Fe higher. The list leaves out further states, from +18.4 up."]}}